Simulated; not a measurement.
{"formula": "Mg3GaSn4", "space_group": "Pmmm", "property": "relaxed structure and formation energy", "method": {"name": "r²SCAN", "program": "dft", "known_error": "On alloys and other crystals with few anions or none in our tests, it missed measured formation enthalpies by 0.05 eV per atom and volumes by 1.5% on average. Its competing phases and elements may have used any of our builds. Put on one zero, their energies agreed within 0.13 meV per atom in nine of ten, but about one magnetic run in fifty ended in another state."}, "notes": ["A learned potential took the relaxation's first steps, and DFT finished it. No distortion of lower symmetry was looked for, except any that an order of spins or orbitals brings, so the crystal may be unstable against one.", "The values with spin–orbit coupling rest on a further run, with no atom moved. All the others leave it out.", "The hull is built from a list of measured and predicted phases of these elements, in the same method. Most of those were relaxed by a learned potential and then loosely by DFT, which in a few left the potential's cell as it was.", "The states at the Fermi level are averaged over about 0.1 eV.", "A label such as Mg1 counts that element's sites, in the structure's order.", "The formation energy is relative to hcp Mg, α-Ga and grey Sn.", "Our list of phases has no other structure of this formula, so none was compared.", "r²SCAN puts grey tin, the reference for Sn, about 0.1 eV per atom too far below white tin, the metal (against the real difference in Mehl et al., arXiv:2010.07168). So a metal's formation energy can be about 0.1 eV too high for each Sn atom, as our fit to measured intermetallics also finds, with a wide scatter. That changes its energy above the hull only where elemental Sn is a competing phase."], "structure": {"cell": {"a": 4.309, "b": 4.527, "c": 9.55}, "sites": [["Mg", "1a", 0, 0, 0], ["Mg", "2r", 0, 0.5, 0.2583], ["Ga", "1c", 0, 0, 0.5], ["Sn", "1f", 0.5, 0.5, 0], ["Sn", "1h", 0.5, 0.5, 0.5], ["Sn", "2s", 0.5, 0, 0.249]], "relaxed_in": "r²SCAN", "before_relaxation": {"source": "a calculated one from the Alexandria database", "space_group": "Pmmm", "cell": {"a": 4.409, "b": 4.556, "c": 9.536}, "sites": [["Mg", "1a", 0, 0, 0], ["Mg", "2r", 0, 0.5, 0.2584], ["Ga", "1c", 0, 0, 0.5], ["Sn", "1f", 0.5, 0.5, 0], ["Sn", "1h", 0.5, 0.5, 0.5], ["Sn", "2s", 0.5, 0, 0.2515]]}}, "values": {"formation_energy_eV_per_atom": -0.005, "energy_above_hull_meV_per_atom": 146, "cohesive_energy_eV_per_atom": 2.63, "band_gap_eV": 0.0, "states_at_fermi_level_per_eV_per_atom": 0.41, "unenhanced_sommerfeld_coefficient_mJ_per_K2_per_mol_of_atoms": 0.95, "density_g_per_cm3": 5.5, "volume_Å3_per_atom": 23.28, "magnetic_order": "none", "formation_energy_with_spin_orbit_eV_per_atom": -0.003, "band_gap_with_spin_orbit_eV": 0.0, "states_at_fermi_level_with_spin_orbit_per_eV_per_atom": 0.4, "dimensions_of_bonding": 3, "is_polar": false, "nearest_neighbours_Å": {"Ga–Sn": 3.12, "Mg–Sn": 3.12}, "neighbours": {"Mg1": "8 Sn (4 at 3.12 and 4 at 3.21 Å) and 4 Mg at 3.35 Å", "Mg2": "8 Sn (4 at 3.13, 2 at 3.16 and 2 at 3.28 Å), 2 Ga at 3.23 Å and 2 Mg at 3.35 Å", "Ga": "8 Sn (4 at 3.12 and 4 at 3.22 Å) and 4 Mg at 3.23 Å", "Sn1": "8 Mg (4 at 3.12 and 4 at 3.28 Å) and 4 Sn at 3.28 Å [cuboctahedron]", "Sn2": "4 Ga at 3.12 Å, 4 Mg at 3.16 Å and 4 Sn at 3.30 Å [cuboctahedron]", "Sn3": "6 Mg (4 at 3.13 and 2 at 3.21 Å), 2 Ga at 3.22 Å and 4 Sn (2 at 3.28 and 2 at 3.30 Å) [cuboctahedron]"}, "lowest_mixture_of_other_formulas": [{"formula": "Mg2Sn", "space_group": "Fm-3m", "share_of_atoms": 0.487, "formation_energy_eV_per_atom": -0.26, "structure_is_from": "the Materials Project"}, {"formula": "Sn", "share_of_atoms": 0.338}, {"formula": "Mg2Ga5", "space_group": "I4/mmm", "share_of_atoms": 0.175, "formation_energy_eV_per_atom": -0.137, "structure_is_from": "the Materials Project"}], "energy_above_that_mixture_meV_per_atom": 146}, "notes_on_the_results": {"notes": ["No moments survive from a start with parallel spins."]}, "run_times": {"relaxation_and_ground_state": ["The learned potential PET-MAD, first guess at the structure, which DFT may not use (8 atoms): 10 s on 4 vCPUs (Intel Xeon).", "r²SCAN single point, 3 runs (8 atoms): from 10 s (168 k-points, light settings) to 20 s (168 k-points, spin-polarised, light settings) on 4 vCPUs (Intel Xeon), summing to 49 s.", "r²SCAN relaxation, 2 runs (8 atoms): 9 s (196 k-points, 14 steps) and 66 s (504 k-points, 8 steps) on 16 vCPUs.", "r²SCAN single point with band energies (8 atoms, 252 k-points, bands at 228 k-points): 9 s on 16 vCPUs (Intel Xeon).", "r²SCAN single point with density of states (8 atoms, 147 k-points, 1,176-point k-mesh for the density of states): 9 s on 16 vCPUs (Intel Xeon).", "r²SCAN+SOC single point with density of states (8 atoms, 147 k-points, 1,176-point k-mesh for the density of states): 21 s on 16 vCPUs (Intel Xeon).", "Together these used 34 vCPU-minutes."]}}